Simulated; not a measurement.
{"formula": "K2Co(SeO4)2·2H2O", "space_group": "P-1", "property": "band gap", "method": {"name": "HSE06, without phonons or spin–orbit coupling", "program": "dft", "known_error": "In our tests on 44 magnetic insulators of 3d metals, HSE06 missed the measured gap, mostly an edge of absorption, by 0.7 eV on average, and was usually too wide."}, "notes": ["Whether the gap is direct is judged in the zone of the magnetic cell, which is twice as large as the crystal's primitive cell and folds its bands.", "Excitations within a partly filled d shell can absorb light far below this gap.", "The remaining notes are on the crystal's structure and ground state.", "r²SCAN+U can choose the wrong magnetic order, or give one to a crystal that really has none."], "values": {"band_gap_eV": 4.62, "gap_type": "direct", "least_direct_gap_eV": 4.62, "sizes_of_the_largest_moments_within_atomic_spheres_μB": {"Co": 2.65}}, "structure": {"cell": {"a": 5.56, "b": 6.561, "c": 7.461, "alpha": 111.35, "beta": 96.8, "gamma": 105.17}, "sites": [["K", "2i", 0.2728, 0.6794, 0.2638], ["Co", "1a", 0, 0, 0], ["H", "2i", 0.1388, 0.9853, 0.6896], ["H", "2i", 0.1486, 0.1503, 0.3883], ["Se", "2i", 0.3674, 0.6958, 0.7748], ["O", "2i", 0.0287, 0.0044, 0.287], ["O", "2i", 0.1552, 0.7293, 0.9139], ["O", "2i", 0.2658, 0.4266, 0.6124], ["O", "2i", 0.357, 0.2577, 0.0788], ["O", "2i", 0.4013, 0.8785, 0.6685]], "relaxed_in": "r²SCAN+U (U = 2.3 eV on Co)", "starting_structure": "a measured one from the Crystallography Open Database"}, "ground_state": {"method": "r²SCAN+U", "program": "dft", "energy_above_hull_meV_per_atom": 0, "band_gap_eV": 3.68, "magnetic_order": "antiferromagnetic"}, "run_times": {"this_property": ["HSE06 single point with band energies (38 atoms, 12 k-points, bands at 2 k-points, spin-polarised): 14 min on 16 vCPUs (AMD EPYC)."]}}